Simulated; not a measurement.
{"formula": "ZnV2Cl6", "space_group": "C2/m", "property": "magnetic ground state among collinear orders", "method": {"name": "r²SCAN+U+rVV10 (U = 1 eV on V)", "program": "dft", "known_error": "On oxides and halides with a U in our tests, it told rightly whether a magnet has a net moment or is an antiferromagnet in 158 of 184, missed measured ordered moments by 0.3 μB on average, and gave an order to 10 of 11 that really have none. Its competing phases and elements may have used any of our builds. Put on one zero, their energies agreed within 0.13 meV per atom in nine of ten, but about one magnetic run in fifty ended in another state."}, "notes": ["The moments are spins alone, and a site's is that within a sphere whose radius is about 0.4 of its atom's shortest bond.", "In our tests on five chlorides and bromides, the gap in r²SCAN with a U was up to 1.5 eV too narrow."], "caution": "Some of these results are doubtful; see the notes after them.", "structure": {"cell": {"a": 13.19, "b": 3.553, "c": 8.471, "beta": 104.47}, "sites": [["Zn", "2a", 0, 0, 0], ["V", "4i", 0.3335, 0, 0.6672], ["Cl", "4i", 0.0307, 0, 0.2986], ["Cl", "4i", 0.3025, 0, 0.3646], ["Cl", "4i", 0.3672, 0, 0.9693]], "relaxed_in": "r²SCAN+U+rVV10 (U = 1 eV on V)", "starting_structure": "a calculated one from the Alexandria database"}, "values": {"magnetic_order": "antiferromagnetic", "kind_of_order_is_decided_in_this_method": true, "net_moment_μB_per_formula_unit": 0.0, "site_moments_μB": {"V": [2.47, -2.47]}, "list_of_orders": [{"order": "the ground state's order (spins opposed in all of the V–V pairs at 3.60 Å, half at 3.64 Å, all at 5.75 Å and none at 6.19 Å)", "energy_meV_per_magnetic_atom": -21}, {"order": "spins opposed in all of the V–V pairs at 3.60 Å, half at 3.64 Å, none at 5.75 Å and none at 6.19 Å", "energy_meV_per_magnetic_atom": -21}, {"order": "spins opposed in all of the V–V pairs at 3.60 Å, half at 3.64 Å, all at 5.75 Å and all at 6.19 Å", "energy_meV_per_magnetic_atom": -21}, {"order": "spins opposed in all of the V–V pairs at 3.60 Å, half at 3.64 Å, none at 5.75 Å and all at 6.19 Å", "energy_meV_per_magnetic_atom": -21}, {"order": "parallel spins", "energy_meV_per_magnetic_atom": 0}]}, "ground_state": {"method": "r²SCAN+U+rVV10", "program": "dft", "energy_above_hull_meV_per_atom": 4}, "notes_on_the_results": {"notes": ["By their coarse meshes of k-points, the list's energies can be several meV off.", "Spins are opposed in all of the V–V pairs at 3.55 Å and in half at 3.59 Å. The spins form (1 1 −1) layers 1.1 to 2.2 Å apart, two up and two down.", "This is the lowest state found from 18 collinear starts. The list's distances and energies, per V, are from rougher runs with fewer k-points, on the structure relaxed from parallel spins. With the two compared states relaxed and with the full k-points, this state lies 28 meV per V below parallel spins. The list leaves out further states, from −12.1 up.", "In its magnetic order, a distortion strains the crystal by up to 0.4% and shifts atoms by up to 0.02 Å, which is averaged out in the structure that is given."]}}